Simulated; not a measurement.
{"formula": "AlGe", "space_group": "P-1", "property": "orbital make-up of the electronic states", "method": {"name": "r²SCAN, with Löwdin's projections of the states", "program": "our DFT code", "known_error": "In our tests on 61 crystals, our DFT code and VASP agreed within 0.05 eV on a centre and 1 point on a share nine times in ten, but another choice of orbitals often changes a share by 10 to 60% of itself, and typically moves a centre by 0.1 eV, or by 0.3 for an early metal's d and 0.7 for a metal's p."}, "notes": ["Our DFT code projects the states on free atoms' orbitals, made orthogonal by Löwdin's method, and our own script averages over energy, so counts and shares are approximate.", "A shell's centre is the mean energy of the middle 80% of its filled states, over all its element's atoms, and its marks are the means around their 10% and 90% points. Its count includes its share of the bonds, so a formally empty shell has one too.", "Energies are from the Fermi level, and states are counted down to −17 eV. A shell may have gaps between its marks, so its centre is a mean and needn't be a level. Weight in a distant band can pull a mark far out, and the centre too.", "Densities of states are of both spins, and are converged to about 5%, except beside narrow peaks and in dips. Those at the Fermi level are averaged over about 0.1 eV, so beside a steep edge they take in its tail.", "The rest of the states lies in shells that aren't named, such as most elements' outer s, or in no orbital, as between the atoms."], "caution": "The crystal's structure or ground state is in some doubt; see the notes after the results.", "structure": {"cell": {"a": 4.242, "b": 4.25, "c": 5.83, "alpha": 69.37, "beta": 72.01, "gamma": 60.81}, "sites": [["Al", "2i", 0.2377, 0.1179, 0.3067], ["Ge", "2i", 0.0796, 0.1924, 0.7865]], "relaxed_in": "r²SCAN", "starting_structure": "a calculated one from the Alexandria database"}, "values": {"filled_shells": {"Al 3p": {"electrons_per_atom": 1.8, "centre_eV": -4.64, "lower_mark_eV": -10.5, "upper_mark_eV": -1.4}, "Ge 4s": {"electrons_per_atom": 1.3, "centre_eV": -9.01, "lower_mark_eV": -11.3, "upper_mark_eV": -4.1}, "Ge 4p": {"electrons_per_atom": 3.0, "centre_eV": -3.37, "lower_mark_eV": -7.2, "upper_mark_eV": -1.2}}, "states_at_the_fermi_level_per_eV_per_atom": 0.02, "mean_states_per_eV_per_atom_in_ranges_from_the_fermi_level": {"−1.5 to 0 eV": 0.24, "−0.3 to 0 eV": 0.023, "0 to 0.3 eV": 0.02, "0 to 1.5 eV": 0.3}, "shares_at_the_fermi_level_percent": {"Ge 4p": 50, "Al 3p": 23, "Ge 4s": 14, "the rest": 12}, "states_at_the_fermi_level_per_eV_per_atom_of_its_element": {"Al 3p": 0.009, "Ge 4s": 0.006, "Ge 4p": 0.02}}, "ground_state": {"method": "r²SCAN", "program": "our DFT code", "energy_above_hull_meV_per_atom": 51, "magnetic_order": "none"}, "notes_on_the_results": {"notes": ["Within 1.5 eV of the Fermi level the density of states, per eV and atom and averaged over about 0.1 eV, is highest (0.57) at the upper end of that range. Within 1.5 eV of the Fermi level it is lowest (0.012) at +0.05 eV.", "The remaining notes are on the crystal's structure and ground state.", "The ground state's bands, in r²SCAN, touch or overlap only slightly, and that functional can close a real gap."]}, "run_times": {"this_property": ["Our DFT code, r²SCAN single point with density of states (4 atoms, 700 k-points, 3,888-point k-mesh for the density of states): 19 s on 16 vCPUs (AMD EPYC)."]}}